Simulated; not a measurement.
{"formula": "GdV0.25Al0.75O3", "space_group": "Pnma", "property": "random alloy", "of": {"alloy": "GdV1-xAlxO3", "x": 0.75}, "method": {"name": "r²SCAN+U (U = 1 eV on V) on a special quasirandom cell of 80 atoms, at 0 K and without the entropy of mixing; the gap is HSE06's without spin–orbit coupling, from that cell's highest filled level to its lowest empty one", "program": "The DFT code, and icet 4.0 for the arrangement", "known_error": "In our tests on seven magnetic oxides of Ti or V, HSE06's gap was 0.9 to 2.2 eV wider than the measured one."}, "notes": ["The gap is that of one small arrangement, whose outermost levels may lie on a few atoms, so it can differ in a larger cell.", "In our tests two codes' mixing energies differed by up to 1.3 meV per atom, which here would be 0.03 eV in the interaction parameter.", "r²SCAN+U can choose the wrong magnetic order for an end member, or give one to a crystal that really has none.", "The cell holds only 4 V atoms, so it is a rough stand-in for a random alloy.", "The distances are means over each shared site's 6 nearest atoms."], "structure": {"cell": {"a": 5.402, "b": 7.492, "c": 5.276}, "sites": [["Gd", "4c", 0.0495, 0.25, 0.4882], [{"V": 0.25, "Al": 0.75}, "4a", 0, 0, 0], ["O", "4c", 0.4801, 0.25, 0.5824], ["O", "8d", 0.2091, 0.5436, 0.7082]], "relaxed_in": "r²SCAN+U", "starting_structure": "one between the relaxed GdVO3 and GdAlO3, both begun in the structure of GdVO3, which is a calculated one from the Materials Project"}, "values": {"band_gap_eV": 2.95, "mixing_energy_meV_per_atom": 9.4, "interaction_parameter_eV_per_shared_site": 0.251, "formation_energy_eV_per_atom": -3.55, "net_spin_moment_μB_per_atom": 1.3, "mean_sizes_of_spin_moments_in_atomic_spheres_μB": {"Gd": 6.86, "V": 1.47}, "density_g_per_cm3": 7.41, "volume_Å3_per_atom": 10.68, "volume_above_vegards_law_percent": 0.2, "mean_nearest_neighbour_distances_Å": {"V–O": 1.99, "Al–O": 1.92}}, "ground_state": {"method": "r²SCAN+U", "program": "dft", "energy_above_hull_meV_per_atom": 9}, "notes_on_the_results": {"notes": ["The cell's spins were started in the ferrimagnetic order that was found for GdVO3, with its ions' orbitals filled as in the end members. Another cell, which was started in GdAlO3's order, gave a mixing energy of 9.9 meV per atom, at x = 0.75. No other start was tried, so a lower state may exist, and a real alloy's spins may be disordered. The mixing energy is taken from each end member's own lowest state, which for GdAlO3 is antiferromagnetic.", "Of its spins, 4 of the 4 on V ended against the net moment, and none had turned over.", "The structure is the supercell's average, in GdVO3's symmetry, and the atoms lie up to 0.12 Å from its sites. A learned potential took the relaxation's first steps, and DFT finished it.", "The formation energy is relative to ferromagnetic hcp Gd, fcc Al, V's fitted energy and O₂'s fitted energy."]}, "run_times": {"this_property": ["r²SCAN+U single point, 12 runs (20 atoms, spin-polarised): from 8 s (24 k-points, light settings) to 2.1 min (180 k-points) on 4 vCPUs, summing to 13 min.", "r²SCAN+U single point, 33 runs (spin-polarised, light settings): from 15 s to 1.8 min (both of those: 20 atoms, 90 k-points) on 16 vCPUs, summing to 22 min.", "r²SCAN+U search for the lowest filling of the orbitals, 2 runs (20 atoms, 18 k-points, spin-polarised, light settings): 48 s to 13 min each on 4 vCPUs (Intel Xeon).", "r²SCAN+U relaxation, 2 runs (20 atoms, spin-polarised): 80 s (36 k-points, 9 steps) and 5.1 min (180 k-points, 5 steps) on 4 vCPUs (Intel Xeon).", "r²SCAN+U relaxation (20 atoms, 90 k-points, spin-polarised, 4 steps): 23 s on 16 vCPUs (AMD EPYC).", "r²SCAN+U single point with band energies (20 atoms, 180 k-points, bands at 117 k-points, spin-polarised): 4 s on one H100 GPU.", "r²SCAN+U single point with band energies (20 atoms, 180 k-points, bands at 42 k-points, spin-polarised): 88 s on 4 vCPUs (Intel Xeon Platinum 8488C).", "The learned potential PET-OMat, first guess at the structure, which DFT may not use (20 atoms): 10 s on 4 vCPUs (AMD EPYC).", "r²SCAN single point, 10 runs (20 atoms, spin-polarised): from 17 s to 31 s (both of those: 54 k-points, light settings) on 4 vCPUs (Intel Xeon), summing to 3.8 min.", "r²SCAN single point, 11 runs (spin-polarised): from 7 s (40 atoms, 32 k-points, light settings) to 40 s (20 atoms, 200 k-points) on 16 vCPUs, summing to 3.0 min.", "r²SCAN relaxation, 2 runs (20 atoms, spin-polarised): 13 s (36 k-points, 6 steps) and 19 s (54 k-points, 5 steps) on 16 vCPUs (Intel Xeon).", "r²SCAN single point with band energies, 3 runs (20 atoms, 200 k-points, spin-polarised): from 26 s (bands at 22 k-points) to 41 s (bands at 81 k-points) on 16 vCPUs (Intel Xeon), summing to 1.8 min.", "The learned potential PET-OMat, relaxations of the shaken end members, with the choice of their supercell (80 atoms): 22 s on 4 vCPUs (AMD EPYC).", "icet and the learned potential PET-OMat, search for a special quasirandom structure, and its relaxation to start DFT from (80 atoms): 40 s on 4 vCPUs (AMD EPYC).", "r²SCAN+U relaxation, 3 runs (80 atoms, spin-polarised): from 15 min (3×3×3 k-mesh, 6 steps) to 27 min (3×3×3 k-mesh, 7 steps) on 16 vCPUs, summing to 60 min.", "r²SCAN+U single point, 2 runs (80 atoms, 48 k-points, spin-polarised): 15 to 16 min each on 16 vCPUs.", "r²SCAN+U single point with band energies (80 atoms, 48 k-points, bands at 36 k-points, spin-polarised): 13 min on 32 vCPUs (Intel Xeon).", "r²SCAN+U single point with band energies, 2 runs (80 atoms, 48 k-points, spin-polarised): 14 min (bands at 14 k-points) and 15 min (bands at 30 k-points) on 16 vCPUs (AMD EPYC).", "HSE06 single point with band energies (80 atoms, 8 k-points, bands at 1 k-point, spin-polarised): 8.4 min on 32 vCPUs (Intel Xeon).", "Together these used 54 vCPU-hours and 4 s of an H100.", "Its runs, timed or not, include those on its pure end members."]}}